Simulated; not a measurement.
{"formula": "Sr2Zn2As3", "space_group": "C2/m", "property": "Seebeck coefficient against doping and temperature", "of": {"carriers": "holes"}, "method": {"name": "Boltzmann equation at a constant relaxation time, on r²SCAN's bands with spin–orbit coupling", "program": "The DFT code and BoltzTraP2 26.3.1", "known_error": "In our tests on 18 doped crystals with gaps under 1 eV in r²SCAN, it missed 76 measured coefficients by 24 μV/K in the median, and nine in ten by under 100. Our checks add no k-points between the lines that a note describes, so a value can occasionally be off by several times what they show, above all where many bands cross near an edge, as in a supercell."}, "notes": ["The undoped values hang on the gap, and the coefficient above all on the assumption that electrons and holes have the same relaxation time. At 300 K they hold only for a perfect crystal, since a real one's defects can outnumber so few carriers.", "Each mass is that of one parabolic band with as many holes and the same conductivity or Seebeck coefficient. Those are of the holes alone, and count the undoped crystal's own among them. The Seebeck mass is null where no such band was found.", "While one sign of carrier conducts, the coefficient depends on how the relaxation time changes with energy, and not on its length. The second set of values has scattering in proportion to the density of states, which in doped crystals missed measurements by more, nearly always falling short, and sometimes had the wrong sign.", "The highest power factor is sought among the dopings of 10¹⁷ to 10²¹ per cm³ that give the coefficient the carriers' own sign, and leave the Fermi level within 0.5 eV of the gap.", "Doping only moves the Fermi level in the static crystal's bands, which is crude at 10²¹ per cm³. Phonon drag and polarons are left out, and whether the crystal can be so doped or so heated isn't calculated."], "caution": "Some of these results are doubtful; see the notes after them.", "values": {"net_doping_per_cm3": [1e+18, 1e+19, 1e+20, 1e+21], "seebeck_coefficient_microvolt_per_K": {"300 K": [488, 292, 103, 3], "600 K": [69, 311, 159, 16], "900 K": [23, 120, 184, 34]}, "seebeck_coefficient_with_scattering_by_density_of_states_microvolt_per_K": {"300 K": [470, 278, 93, -2], "600 K": [-1, 279, 142, -10], "900 K": [22, 104, 162, -7]}, "seebeck_coefficient_by_axis_microvolt_per_K": {"best conducting": {"300 K": [489, 292, 103, 9], "600 K": [134, 321, 159, 20], "900 K": [63, 154, 188, 35]}, "second": {"300 K": [489, 293, 105, -28], "600 K": [-17, 294, 158, -21], "900 K": [-26, 73, 176, -1]}, "third": {"300 K": [475, 284, 98, 19], "600 K": [-256, 188, 151, 132], "900 K": [-218, -141, 169, 187]}}, "conductivity_over_relaxation_time_1e18_per_ohm_m_s": {"300 K": [0.066, 0.66, 6.2, 31], "600 K": [0.27, 0.65, 5.7, 30], "900 K": [1.2, 1.4, 5.3, 29]}, "conductivity_over_relaxation_time_by_axis_1e18_per_ohm_m_s": {"best conducting": {"300 K": [0.15, 1.4, 14, 76], "600 K": [0.53, 1.4, 13, 73], "900 K": [2.5, 2.8, 12, 69]}, "second": {"300 K": [0.048, 0.48, 4.6, 17], "600 K": [0.24, 0.49, 4.2, 16], "900 K": [1.1, 1.1, 3.9, 16]}, "third": {"300 K": [0.0045, 0.044, 0.39, 1.5], "600 K": [0.041, 0.047, 0.35, 2.2], "900 K": [0.2, 0.17, 0.34, 3.3]}}, "undoped_seebeck_coefficient_microvolt_per_K": {"300 K": -120, "600 K": -25, "900 K": 10}, "undoped_seebeck_coefficient_with_scattering_by_density_of_states_microvolt_per_K": {"300 K": -381, "600 K": -80, "900 K": 12}, "undoped_seebeck_coefficient_by_axis_microvolt_per_K": {"best conducting": {"300 K": 25, "600 K": 42, "900 K": 51}, "second": {"300 K": -295, "600 K": -107, "900 K": -37}, "third": {"300 K": -508, "600 K": -309, "900 K": -224}}, "undoped_conductivity_over_relaxation_time_1e18_per_ohm_m_s": {"300 K": 0.004, "600 K": 0.27, "900 K": 1.2}, "undoped_conductivity_over_relaxation_time_by_axis_1e18_per_ohm_m_s": {"best conducting": {"300 K": 0.007, "600 K": 0.5, "900 K": 2.5}, "second": {"300 K": 0.0041, "600 K": 0.25, "900 K": 1.1}, "third": {"300 K": 0.00081, "600 K": 0.048, "900 K": 0.21}}, "undoped_carriers_of_each_sign_per_cm3": {"300 K": 2.4e+16, "600 K": 2e+18, "900 K": 1.2e+19}, "fermi_level_below_the_valence_band_top_eV": {"300 K": [-0.09, -0.03, 0.06, 0.42], "600 K": [-0.17, -0.1, 0.04, 0.42], "900 K": [-0.18, -0.15, 0.01, 0.4]}, "conductivity_mass_in_electron_masses": {"300 K": [0.43, 0.43, 0.46, 0.9], "600 K": [0.47, 0.47, 0.49, 0.92], "900 K": [0.52, 0.52, 0.54, 0.96]}, "seebeck_mass_in_electron_masses": {"300 K": [0.97, 0.96, 0.8, null], "600 K": [0.79, 0.78, 0.72, 0.26], "900 K": [0.69, 0.69, 0.65, 0.38]}, "highest_power_factor_over_relaxation_time_1e10_W_per_m_K2_s": {"300 K": 7.9, "600 K": 14, "900 K": 19}, "doping_at_that_power_factor_per_cm3": {"300 K": 4e+19, "600 K": 9e+19, "900 K": 1e+20}, "seebeck_coefficient_at_that_power_factor_microvolt_per_K": {"300 K": 169, "600 K": 171, "900 K": 160}, "gap_of_these_bands_eV": 0.34}, "structure": {"cell": {"a": 16.28, "b": 4.28, "c": 11.967, "beta": 126.31}, "sites": [["Sr", "4i", 0.1069, 0, 0.4505], ["Sr", "4i", 0.2337, 0, 0.8369], ["Zn", "4i", 0.0879, 0, 0.1493], ["Zn", "4i", 0.4618, 0, 0.187], ["As", "4i", 0.109, 0, 0.9563], ["As", "4i", 0.3498, 0, 0.7059], ["As", "4i", 0.4252, 0, 0.3751]], "relaxed_in": "r²SCAN", "starting_structure": "a measured one from the Crystallography Open Database"}, "ground_state": {"method": "r²SCAN", "program": "dft", "energy_above_hull_meV_per_atom": 0, "magnetic_order": "none"}, "notes_on_the_results": {"notes": ["The undoped crystal's own electrons and holes change the coefficient by 10 μV/K or more up to 10¹⁹ per cm³ at 600 K and up to 10¹⁹ at 900 K, and the second set's often at heavier doping and lower temperature too. Those values hang on the gap, and on giving electrons and holes the same relaxation time. r²SCAN usually makes a gap too narrow. HSE06 gives these bands a gap of 0.65 eV.", "The bands have a gap of 0.34 eV, against a gap of 0.34 eV without spin–orbit coupling.", "Within 0.3 eV of their top, the valence bands have maxima at the zone-boundary point k = (0, 0, 0.5) (one valley). Here k is in the reciprocal axes of the conventional cell. Valleys with a barrier of under 15 meV between them count as one. Where two bands cross, the interpolation can make the crossing look like a valley.", "The sums count the calculated bands' states within 1.2 eV of the band edges, with BoltzTraP2's limit on the Fermi function's argument (fd._FD_XMAX) set to 60. For the second set, our script finds the mean squared velocity at each energy in bins of 0.005 meV, on up to eight randomly shifted k-meshes.", "BoltzTraP2 interpolated the bands from 584 k-points that symmetry leaves distinct, and misses further points near the edges by about 1 meV. The crystal's lattice planes lie up to 9.6 Å apart, so each k-point near a band edge was put on a line of 12 across the zone, at right angles to those planes. As a check, the sums were repeated with lines of half as many, and with a Fourier series that is smoother from one line to the next, each time with other random shifts. That changes the given tables of Seebeck coefficients and conductivities by 3% or less, with a coefficient's size taken as at least 86 μV/K and at most 500.", "The values without an axis are for grains of all orientations side by side. In so low a symmetry the axes are the conductivity's principal ones, which are found anew at each doping and temperature. It can conduct under 5% as well along the third as it does at best, so the coefficient there is of little use, and a few carriers of the other sign can set it.", "The remaining notes are on the crystal's structure and ground state.", "In r²SCAN, a gap as narrow as this crystal's is often half the real one, or less."]}, "run_times": {"this_property": ["r²SCAN+SOC single point with band energies, 6 runs (14 atoms, 81 k-points): from 28 s (bands at 10 k-points) to 3.8 min (bands at 167 k-points) on 16 vCPUs, summing to 11 min.", "BoltzTraP2, band interpolation and Boltzmann transport, 3 runs (14 atoms, 8 bands): from 15 s to 27 s (both of those: 584 irreducible k-points) on 4 vCPUs (AMD EPYC), summing to 65 s.", "BoltzTraP2, band interpolation and search for valleys (14 atoms, 8 bands, 256 irreducible k-points): 12 s on 4 vCPUs (AMD EPYC).", "Together these used 3.1 vCPU-hours."]}}